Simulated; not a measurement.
{"formula": "PuZrF6", "space_group": "R-3m", "property": "Bader charges", "method": {"name": "r²SCAN+U (U = 1 eV on Pu), with Bader's analysis of the density", "program": "our DFT code", "known_error": "In our tests on over 100 crystals, our DFT code's and VASP's mean charges of an element differed by 0.01 e in the median, and by about 0.3 e at most, in perchlorates, where our DFT code's match a calculation with all the electrons."}, "notes": ["A Bader charge is not an oxidation state: in a salt it's usually smaller, and in an alloy it also counts how the atoms share the space.", "Our own script averages the atoms' charges, and gives any maximum of the density on a bond between two like atoms of a non-metal or metalloid to those atoms.", "The values leave out spin–orbit coupling.", "The remaining notes are on the crystal's structure and ground state.", "An order of f orbitals can distort a crystal far more here than it really does.", "With spin–orbit coupling a gap in r²SCAN+U is usually too narrow, so it needn't be nearer the real one than the gap without.", "r²SCAN+U can choose the wrong magnetic order, or give one to a crystal that really has none."], "caution": "The crystal's structure or ground state is in some doubt; see the notes after the results.", "values": {"mean_charges_e": {"Pu": 1.87, "Zr": 2.82, "F": -0.78}, "mean_basin_volumes_Å3": {"Pu": 23.9, "Zr": 10.2, "F": 17.9}}, "structure": {"cell": {"a": 6.443, "c": 14.893}, "sites": [["Pu", "3a", 0, 0, 0], ["Zr", "3b", 0, 0, 0.5], ["F", "18h", 0.1488, 0.8512, 0.5783]], "relaxed_in": "r²SCAN+U (U = 1 eV on Pu)", "starting_structure": "a calculated one from the Alexandria database"}, "ground_state": {"method": "r²SCAN+U", "program": "our DFT code", "energy_above_hull_meV_per_atom": 162, "magnetic_order": "ferromagnetic"}, "notes_on_the_results": {"notes": ["The basins leave out 21% of the cell, where the density is under 0.001 electrons per bohr³.", "The remaining notes are on the crystal's structure and ground state.", "The crystal's relaxation began in space group Fm-3m with 8 atoms in the primitive cell, and didn't keep that symmetry.", "The ground state's moments on plutonium are the spins alone, without the orbital moments that spin–orbit coupling brings. The real moments on plutonium, and their order, may be quite different, or they may vanish."]}, "run_times": {"this_property": ["Our DFT code, r²SCAN+U single point with Bader charges (8 atoms, 8×8×8 k-mesh, spin-polarised): 10 s on 16 vCPUs (AMD EPYC)."]}}